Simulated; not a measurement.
{"series": "Responses to fields and strains: Fluorite oxides with 2 Y on cation sites and 1 anion vacancy, in a cell of 32 formula units, as a (001) film at -3% strain", "what_changes": "the host", "about": "These values are gathered from the members' own records, and the series may have further members that aren't given here. A pair of members is compared in the methods that have both. The methods disagree on it if two put it in opposite orders, each by more than any stated margin, and it's otherwise too close to tell if one is within that margin. Signs are counted likewise. A percentage is null where the mean size is within the margin. Agreement between methods doesn't show that they're right.", "quantities": [{"quantity": "the polar phase's static permittivity normal to the film", "methods_and_checks": ["DFT, for one domain at 0 K, from structures that the learned potential PET-MAD proposed. Each functional has its own relaxations. Against measurements, the static permittivity of stress-free cells in r²SCAN+rVV10 had errors of −31 to +145% (8 values) in HfO2 and its alloys and −11 to +27% (6 values) in ZrO2 and its alloys."], "members": [{"member": "Hf0.5Zr0.5O2", "r²SCAN+rVV10": 24.5, "r²SCAN": 24.7, "PBEsol": 25.3, "LDA": 24.9}, {"member": "HfO2", "r²SCAN+rVV10": 21.6, "r²SCAN": 21.9, "PBEsol": 22.5, "LDA": 21.7}, {"member": "ZrO2", "r²SCAN+rVV10": 28.4, "r²SCAN": 28.6, "PBEsol": 29.5, "LDA": 30.1}], "agreement": {"margin": 0.3, "all methods": {"on_each_member's_sign": {"agree": 3, "disagree": 0}, "on_each_pair's_order": {"agree": 3, "disagree": 0}}, "r²SCAN against r²SCAN+rVV10": {"on_each_member's_sign": {"agree": 3, "disagree": 0}, "on_each_pair's_order": {"agree": 3, "disagree": 0}, "mean_difference": 0.233, "mean_absolute_difference_as_percent_of_the_mean_size": 0.9, "mean_absolute_difference_in_changes_between_members_as_percent_of_their_mean_size": 1.5}, "PBEsol against r²SCAN+rVV10": {"on_each_member's_sign": {"agree": 3, "disagree": 0}, "on_each_pair's_order": {"agree": 3, "disagree": 0}, "mean_difference": 0.933, "mean_absolute_difference_as_percent_of_the_mean_size": 3.8, "mean_absolute_difference_in_changes_between_members_as_percent_of_their_mean_size": 4.4}, "LDA against r²SCAN+rVV10": {"on_each_member's_sign": {"agree": 3, "disagree": 0}, "on_each_pair's_order": {"agree": 3, "disagree": 0}, "mean_difference": 0.733, "mean_absolute_difference_as_percent_of_the_mean_size": 3.0, "mean_absolute_difference_in_changes_between_members_as_percent_of_their_mean_size": 23.5}}}, {"quantity": "the polar phase's e33, in C/m²", "methods_and_checks": ["DFT, for one domain at 0 K, from structures that the learned potential PET-MAD proposed. Each functional has its own relaxations. Signs are for an axis along the polarisation, as counted from the fluorite structure. This quantity wasn't checked against measurements in HfO2 or ZrO2."], "members": [{"member": "Hf0.5Zr0.5O2", "r²SCAN+rVV10": -0.63, "r²SCAN": -0.38, "PBEsol": -0.51, "LDA": -0.79}, {"member": "HfO2", "r²SCAN+rVV10": -0.58, "r²SCAN": -0.38, "PBEsol": -0.48, "LDA": -0.69}, {"member": "ZrO2", "r²SCAN+rVV10": -0.64, "r²SCAN": -0.34, "PBEsol": -0.5, "LDA": -0.87}], "agreement": {"margin": 0.015, "all methods": {"on_each_member's_sign": {"agree": 3, "disagree": 0}, "on_each_pair's_order": {"agree": 0, "disagree": 2, "too_close_to_tell": 1}}, "r²SCAN against r²SCAN+rVV10": {"on_each_member's_sign": {"agree": 3, "disagree": 0}, "on_each_pair's_order": {"agree": 0, "disagree": 1, "too_close_to_tell": 2}, "mean_difference": 0.25, "mean_absolute_difference_as_percent_of_the_mean_size": 40.5, "mean_absolute_difference_in_changes_between_members_as_percent_of_their_mean_size": 166.7}, "PBEsol against r²SCAN+rVV10": {"on_each_member's_sign": {"agree": 3, "disagree": 0}, "on_each_pair's_order": {"agree": 2, "disagree": 0, "too_close_to_tell": 1}, "mean_difference": 0.12, "mean_absolute_difference_as_percent_of_the_mean_size": 19.5, "mean_absolute_difference_in_changes_between_members_as_percent_of_their_mean_size": 66.7}, "LDA against r²SCAN+rVV10": {"on_each_member's_sign": {"agree": 3, "disagree": 0}, "on_each_pair's_order": {"agree": 2, "disagree": 0, "too_close_to_tell": 1}, "mean_difference": -0.167, "mean_absolute_difference_as_percent_of_the_mean_size": 27.0, "mean_absolute_difference_in_changes_between_members_as_percent_of_their_mean_size": 200.0}}}, {"quantity": "the polar phase's d33 with its plane clamped, in pm/V", "methods_and_checks": ["DFT, for one domain at 0 K, from structures that the learned potential PET-MAD proposed. Each functional has its own relaxations. Signs are for an axis along the polarisation, as counted from the fluorite structure. This quantity wasn't checked against measurements in HfO2 or ZrO2."], "members": [{"member": "Hf0.5Zr0.5O2", "r²SCAN+rVV10": -1.55, "r²SCAN": -0.95, "PBEsol": -1.29, "LDA": -1.89}, {"member": "HfO2", "r²SCAN+rVV10": -1.35, "r²SCAN": -0.88, "PBEsol": -1.16, "LDA": -1.58}, {"member": "ZrO2", "r²SCAN+rVV10": -1.58, "r²SCAN": -0.84, "PBEsol": -1.27, "LDA": -2.08}], "agreement": {"margin": 0.05, "all methods": {"on_each_member's_sign": {"agree": 3, "disagree": 0}, "on_each_pair's_order": {"agree": 1, "disagree": 1, "too_close_to_tell": 1}}, "r²SCAN against r²SCAN+rVV10": {"on_each_member's_sign": {"agree": 3, "disagree": 0}, "on_each_pair's_order": {"agree": 1, "disagree": 0, "too_close_to_tell": 2}, "mean_difference": 0.603, "mean_absolute_difference_as_percent_of_the_mean_size": 40.4, "mean_absolute_difference_in_changes_between_members_as_percent_of_their_mean_size": 117.4}, "PBEsol against r²SCAN+rVV10": {"on_each_member's_sign": {"agree": 3, "disagree": 0}, "on_each_pair's_order": {"agree": 2, "disagree": 0, "too_close_to_tell": 1}, "mean_difference": 0.253, "mean_absolute_difference_as_percent_of_the_mean_size": 17.0, "mean_absolute_difference_in_changes_between_members_as_percent_of_their_mean_size": 52.2}, "LDA against r²SCAN+rVV10": {"on_each_member's_sign": {"agree": 3, "disagree": 0}, "on_each_pair's_order": {"agree": 2, "disagree": 0, "too_close_to_tell": 1}, "mean_difference": -0.357, "mean_absolute_difference_as_percent_of_the_mean_size": 23.9, "mean_absolute_difference_in_changes_between_members_as_percent_of_their_mean_size": 117.4}}}, {"quantity": "the tetragonal phase's static permittivity normal to the film, with its fourfold axis along the film's normal", "methods_and_checks": ["DFT, for one domain at 0 K, from structures that the learned potential PET-MAD proposed. Each functional has its own relaxations. Against measurements, the static permittivity of stress-free cells in r²SCAN+rVV10 had errors of −31 to +145% (8 values) in HfO2 and its alloys and −11 to +27% (6 values) in ZrO2 and its alloys."], "members": [{"member": "Hf0.5Zr0.5O2", "r²SCAN+rVV10": 19.3, "r²SCAN": 19.4, "PBEsol": 20.7, "LDA": 20.9}, {"member": "HfO2", "r²SCAN+rVV10": 18.7, "r²SCAN": 18.6, "PBEsol": 20.1, "LDA": 20.6}, {"member": "ZrO2", "r²SCAN+rVV10": 20.1, "r²SCAN": 19.8, "PBEsol": 21.8, "LDA": 22.7}], "agreement": {"margin": 0.2, "all methods": {"on_each_member's_sign": {"agree": 3, "disagree": 0}, "on_each_pair's_order": {"agree": 3, "disagree": 0}}, "r²SCAN against r²SCAN+rVV10": {"on_each_member's_sign": {"agree": 3, "disagree": 0}, "on_each_pair's_order": {"agree": 3, "disagree": 0}, "mean_difference": -0.1, "mean_absolute_difference_as_percent_of_the_mean_size": 0.9, "mean_absolute_difference_in_changes_between_members_as_percent_of_their_mean_size": 28.6}, "PBEsol against r²SCAN+rVV10": {"on_each_member's_sign": {"agree": 3, "disagree": 0}, "on_each_pair's_order": {"agree": 3, "disagree": 0}, "mean_difference": 1.5, "mean_absolute_difference_as_percent_of_the_mean_size": 7.7, "mean_absolute_difference_in_changes_between_members_as_percent_of_their_mean_size": 21.4}, "LDA against r²SCAN+rVV10": {"on_each_member's_sign": {"agree": 3, "disagree": 0}, "on_each_pair's_order": {"agree": 3, "disagree": 0}, "mean_difference": 2.03, "mean_absolute_difference_as_percent_of_the_mean_size": 10.5, "mean_absolute_difference_in_changes_between_members_as_percent_of_their_mean_size": 71.4}}}, {"quantity": "the monoclinic phase's static permittivity normal to the film, with its long axis (when stress-free) along the film's normal and its twofold axis in the film's plane", "methods_and_checks": ["DFT, for one domain at 0 K, from structures that the learned potential PET-MAD proposed. Each functional has its own relaxations. Against measurements, the static permittivity of stress-free cells in r²SCAN+rVV10 had errors of −31 to +145% (8 values) in HfO2 and its alloys and −11 to +27% (6 values) in ZrO2 and its alloys."], "members": [{"member": "Hf0.5Zr0.5O2", "r²SCAN+rVV10": 15.1, "r²SCAN": 15.4, "PBEsol": 15.7, "LDA": 15.0}, {"member": "HfO2", "r²SCAN+rVV10": 14.4, "r²SCAN": 14.6, "PBEsol": 15.0, "LDA": 14.3}, {"member": "ZrO2", "note": "In LDA the monoclinic cell lies 25% of the way from the pure phase to the tetragonal phase, so its permittivity can be far from an undistorted one's.", "r²SCAN+rVV10": 16.1, "r²SCAN": 16.2, "PBEsol": 16.5, "LDA": 16.2}], "agreement": {"margin": 0.2, "all methods": {"on_each_member's_sign": {"agree": 3, "disagree": 0}, "on_each_pair's_order": {"agree": 3, "disagree": 0}}, "r²SCAN against r²SCAN+rVV10": {"on_each_member's_sign": {"agree": 3, "disagree": 0}, "on_each_pair's_order": {"agree": 3, "disagree": 0}, "mean_difference": 0.2, "mean_absolute_difference_as_percent_of_the_mean_size": 1.3, "mean_absolute_difference_in_changes_between_members_as_percent_of_their_mean_size": 11.8}, "PBEsol against r²SCAN+rVV10": {"on_each_member's_sign": {"agree": 3, "disagree": 0}, "on_each_pair's_order": {"agree": 3, "disagree": 0}, "mean_difference": 0.533, "mean_absolute_difference_as_percent_of_the_mean_size": 3.5, "mean_absolute_difference_in_changes_between_members_as_percent_of_their_mean_size": 11.8}, "LDA against r²SCAN+rVV10": {"on_each_member's_sign": {"agree": 3, "disagree": 0}, "on_each_pair's_order": {"agree": 3, "disagree": 0}, "mean_difference": -0.0333, "mean_absolute_difference_as_percent_of_the_mean_size": 0.7, "mean_absolute_difference_in_changes_between_members_as_percent_of_their_mean_size": 11.8}}}]}